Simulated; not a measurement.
{"formula": "SrPtGe3", "space_group": "I4mm", "property": "Seebeck coefficient against doping and temperature", "of": {"carriers": "holes"}, "method": {"name": "Boltzmann equation at a constant relaxation time, on r²SCAN's bands with spin–orbit coupling", "program": "The DFT code and BoltzTraP2 26.3.1", "known_error": "In our tests on six undoped semimetals at 300 K, it had the wrong sign in four, and missed the measured coefficients by 9 to 177 μV/K. In later tests with the DFT code on ScAs and WSi₂, whose bands overlap by over 1 eV, it had the right signs, and missed their small coefficients by up to 7 μV/K. Our only test on a doped crystal whose bands overlap by over 0.1 eV in r²SCAN was Cu₃SbSe₄, which is really a semiconductor, and there it missed measured coefficients by up to 340 μV/K."}, "notes": ["Each mass is that of one parabolic band with as many holes and the same conductivity or Seebeck coefficient. Those are of the holes alone, and count the undoped crystal's own among them.", "The values without an axis are for grains of all orientations side by side.", "While one sign of carrier conducts, the coefficient depends on how the relaxation time changes with energy, and not on its length. The second set of values has scattering in proportion to the density of states, which in doped crystals missed measurements by more, nearly always falling short, and sometimes had the wrong sign. Among undoped semimetals it had the measured sign in CoSi, NbP, NbAs, TaAs and ScAs, but on r²SCAN's bands not in Fe₂VAl.", "Doping only moves the Fermi level in the static crystal's bands, which is crude at 10²¹ per cm³. Phonon drag and polarons are left out, and whether the crystal can be so doped or so heated isn't calculated."], "caution": "Some of these results are doubtful; see the notes after them.", "values": {"net_doping_per_cm3": [1e+18, 1e+19, 1e+20, 1e+21], "seebeck_coefficient_microvolt_per_K": {"300 K": [-3, -3, -3, -2], "600 K": [-7, -7, -7, -6], "900 K": [-10, -10, -10, -10]}, "seebeck_coefficient_with_scattering_by_density_of_states_microvolt_per_K": {"300 K": [-3, -3, -4, -2], "600 K": [-3, -4, -4, -5], "900 K": [-6, -6, -7, -8]}, "seebeck_coefficient_by_axis_microvolt_per_K": {"a": {"300 K": [-4, -4, -4, -3], "600 K": [-10, -10, -10, -9], "900 K": [-17, -17, -16, -15]}, "c": {"300 K": [1, 1, 1, 1], "600 K": [3, 3, 3, 3], "900 K": [6, 6, 6, 5]}}, "conductivity_over_relaxation_time_1e18_per_ohm_m_s": {"300 K": [420, 420, 420, 410], "600 K": [420, 420, 420, 410], "900 K": [420, 420, 420, 410]}, "conductivity_over_relaxation_time_by_axis_1e18_per_ohm_m_s": {"a": {"300 K": [460, 460, 450, 440], "600 K": [460, 460, 460, 440], "900 K": [470, 470, 470, 450]}, "c": {"300 K": [340, 340, 340, 350], "600 K": [340, 340, 340, 350], "900 K": [340, 340, 340, 350]}}, "undoped_seebeck_coefficient_microvolt_per_K": {"300 K": -3, "600 K": -7, "900 K": -10}, "undoped_seebeck_coefficient_with_scattering_by_density_of_states_microvolt_per_K": {"300 K": -3, "600 K": -3, "900 K": -6}, "undoped_seebeck_coefficient_by_axis_microvolt_per_K": {"a": {"300 K": -4, "600 K": -10, "900 K": -17}, "c": {"300 K": 1, "600 K": 3, "900 K": 6}}, "undoped_conductivity_over_relaxation_time_1e18_per_ohm_m_s": {"300 K": 420, "600 K": 420, "900 K": 420}, "undoped_conductivity_over_relaxation_time_by_axis_1e18_per_ohm_m_s": {"a": {"300 K": 460, "600 K": 460, "900 K": 470}, "c": {"300 K": 340, "600 K": 340, "900 K": 340}}, "undoped_carriers_of_each_sign_per_cm3": {"300 K": 3.2e+21, "600 K": 3.3e+21, "900 K": 3.3e+21}, "fermi_level_below_the_valence_band_top_eV": {"300 K": [1.87, 1.87, 1.88, 1.94], "600 K": [1.87, 1.87, 1.88, 1.94], "900 K": [1.87, 1.87, 1.88, 1.94]}, "conductivity_mass_in_electron_masses": {"300 K": [0.48, 0.48, 0.48, 0.49], "600 K": [0.49, 0.49, 0.49, 0.5], "900 K": [0.5, 0.5, 0.5, 0.52]}, "seebeck_mass_in_electron_masses": {"300 K": [0.83, 0.83, 0.85, 0.85], "600 K": [0.77, 0.77, 0.77, 0.73], "900 K": [0.71, 0.71, 0.71, 0.68]}, "overlap_of_these_bands_eV": 2.6}, "structure": {"cell": {"a": 4.504, "c": 10.152}, "sites": [["Sr", "2a", 0, 0, 0], ["Pt", "2a", 0, 0, 0.3534], ["Ge", "2a", 0, 0, 0.5973], ["Ge", "4b", 0, 0.5, 0.244]], "relaxed_in": "r²SCAN", "starting_structure": "a calculated one from the Materials Project"}, "ground_state": {"method": "r²SCAN", "program": "dft", "energy_above_hull_meV_per_atom": 0, "magnetic_order": "none"}, "notes_on_the_results": {"notes": ["The undoped crystal's own electrons and holes change the coefficient by 10 μV/K or more up to 10²¹ per cm³ at 300 K, up to 10²¹ at 600 K and up to 10²¹ at 900 K, and the second set's often at heavier doping and lower temperature too. Those values, of which some even have their sign reversed, hang on the overlap, and on giving electrons and holes the same relaxation time. HSE06 gives these bands no gap.", "The bands have an overlap of 2.60 eV, against an overlap of 2.78 eV without spin–orbit coupling. A narrow gap or an overlap can change much with the method, and these results with it.", "Within 0.3 eV of their top, the valence bands have maxima at the zone-boundary point k = (0, 0, 1) (one valley). Here k is in the reciprocal axes of the conventional cell. Valleys with a barrier of under 15 meV between them count as one.", "BoltzTraP2 interpolated the bands from 800 k-points that symmetry leaves distinct, and misses further points in and around the overlap by about 10 meV.", "If the real crystal has a gap, even HSE06 may leave it too narrow or closed, since the structure was relaxed without one, which can move the bonds that set it.", "The undoped values hang on the overlap, and the coefficient above all on the assumption that electrons and holes have the same relaxation time.", "No doping that was calculated gives the coefficient the carriers' own sign, so they have no power factor."]}, "run_times": {"this_property": ["r²SCAN+SOC single point with band energies, 4 runs (5 atoms, 512 k-points): from 17 s (bands at 48 k-points) to 39 s (bands at 258 k-points) on 16 vCPUs (AMD EPYC), summing to 1.9 min.", "BoltzTraP2, band interpolation and Boltzmann transport (5 atoms, 18 bands, 800 irreducible k-points): 47 s on 4 vCPUs (Intel Xeon).", "BoltzTraP2, band interpolation and search for valleys (5 atoms, 18 bands, 800 irreducible k-points): 27 s on 4 vCPUs (Intel Xeon).", "Together these used 36 vCPU-minutes."]}}